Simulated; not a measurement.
{"material": "amorphous Sn₆₆Zn₂₇Hf₇ oxide", "family": "amorphous oxide semiconductors", "design": {"base": "Sn", "second": "Zn", "second_percent": 27, "third": "Hf", "third_percent": 7, "fourth": null, "fourth_percent": 0}, "nominal_atomic_percent": {"Hf": 2.56, "O": 63.37, "Sn": 24.18, "Zn": 9.89}, "method": "The learned potential PET-MAD-S 1.6 cooled 6 melts of about 101 atoms (starting temperature 3200 to 4000 K) at 71 to 88 K/ps, with its pressure corrected to DFT's, to 45% of their starting temperature, and then to 300 K in a few ps. r²SCAN+rVV10 then relaxed each glass's atoms and volume at 0 K. Springs kept the hot anions from pairing. So fast a quench leaves more disorder than a real glass has, and the composition may really crystallise or unmix. VASP then calculated the cells in r²SCAN+rVV10 at one k-point, without spin. A cell counts as relaxed if no force is over 0.15 eV/Å. A learned potential proposes how the ions follow a strain or a field, and directions in which it slides are pinned. That can leave one cell's modulus a fifth too high. The moduli are Voigt's averages, an upper bound. Neighbours are counted within 1.32 times the cation's usual distance to its three nearest anions, and their means are over the cations. The mean bond length averages each kind of bond's median. The formation energy is from the elements' crystals and molecules, whose runs had their own cutoff and k-meshes, with no correction. The electrons' responses are plain r²SCAN's. ε∞ is from our DFT code, by perturbation theory on a 3×3×3 mesh, with the cells as VASP had relaxed them. The ions' part of κ is VASP's, with Born charges from a finite field at one k-point. The spectrum is VASP's, of independent electrons on a 3×3×3 mesh, with the empty bands raised by HSE06's shift. Tauc's line is fitted where α is 30,000 to 200,000 per cm, and no gap is given where it ends well below the cells' lowest transitions. The index is at 633 nm, from our DFT code's ε∞, with that spectrum's dispersion.", "check_against_measurements": {"summary": "Against measurements on dense films and bulk glasses of oxides and oxynitrides, this method's mean error, and its root-mean-square error in a change, were: density 1% low and 5% (45 cases); Young's modulus 18% low and 21% (29 cases); index 1% high and 3% (34 cases); dielectric constant κ 3% low and 37% (76 cases); Tauc gap 13% low and 23% (31 cases, and 1 with no value). Over amorphous materials of all sorts, they were 1% high and 2% for 50 bond lengths, and 1% high and 13% for 53 coordination numbers. No formation energy or thermal conductivity was compared. Those cases had ε∞ from VASP's finite field at one k-point, so the index and κ with our DFT code's ε∞ haven't been compared with measurements.", "properties": {"density": {"bar": "met", "least_change_taken_as_resolved": "12%"}, "Young's modulus": {"bar": "missed, with an error in a change of 21% (23% among films), against a bar of 11% and 64% for predicting no change", "least_change_taken_as_resolved": "26%"}, "refractive index": {"bar": "missed, with an error in a change of 4.1% among films, against a bar of 3.5% and 19% for predicting no change", "least_change_taken_as_resolved": "7%"}, "dielectric constant κ": {"bar": "missed, with an error in a change of 37% (45% among films), against a bar of 15% and 90% for predicting no change", "least_change_taken_as_resolved": "57%"}, "mean bond length": {"bar": "missed, with an error in a change of 2.7% among films, against a bar of 2% and 22% for predicting no change", "least_change_taken_as_resolved": "4%"}, "mean coordination number": {"bar": "missed, with an error in a change of 13% (15% among films), against a bar of 10% and 69% for predicting no change", "least_change_taken_as_resolved": "17%"}}}, "density_g_per_cm3": {"mean": 6.634, "standard_error": 0.039, "cells": 6}, "youngs_modulus_gpa": {"mean": 126.913, "standard_error": 6.288, "cells": 6}, "refractive_index": {"mean": 2.125, "standard_error": 0.005, "cells": 4}, "static_dielectric_constant": {"mean": 16.707, "standard_error": 0.629, "cells": 4}, "mean_coordination": {"mean": 5.541, "standard_error": 0.024, "cells": 6}, "mean_bond_length_angstrom": {"mean": 2.059, "standard_error": 0.002, "cells": 6}, "formation_energy_ev_per_atom": {"mean": -1.871, "standard_error": 0.011, "cells": 6}, "reuss_lower_bound_on_youngs_modulus_gpa": 117.572, "neighbours": {"Hf": {"O": {"number": 6.562, "median_distance_angstrom": 2.111}}, "O": {"Hf": {"number": 0.273, "median_distance_angstrom": 2.111}, "Sn": {"number": 2.206, "median_distance_angstrom": 2.067}, "Zn": {"number": 0.724, "median_distance_angstrom": 2.013}}, "Sn": {"O": {"number": 5.801, "median_distance_angstrom": 2.067}}, "Zn": {"O": {"number": 4.633, "median_distance_angstrom": 2.013}}}, "notes_on_the_results": {"remarks": ["HSE06's highest filled and lowest empty levels at Γ, which may be a defect's, lie 2.30, 2.49, 2.60, 2.28 eV apart in the cells. It puts the six levels on each side of the gap 1.17 eV further apart, on average, than r²SCAN does.", "No Tauc gap is given, since the fitted line ends below the cells' lowest transitions.", "The cells' own indices are 2.131, 2.119, 2.115, 2.136, and those cells' mean density is 6.667 g/cm³."]}, "run_times": ["r²SCAN response to a field in our DFT code, 4 runs (101 atoms): 32 to 35 s each on one H100."]}